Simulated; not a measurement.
{"reaction": "Ti(NMe2)4(NMe3) → Ti(NMe2)4 + NMe3", "what": "Loss of NMe3 from tetrakis(dimethylamido)(trimethylamine)titanium as a neutral molecule, in the gas", "ligands": {"NMe2": "dimethylamido", "NMe3": "trimethylamine"}, "about": "Each species is calculated as one uncharged molecule in vacuum, in its lowest form found, whatever its form in a real solid, liquid or vapour. Molecules are chosen to fill series, and some have never been made.", "series": ["Loss of NMe3 from M(NMe2)4(NMe3) as a neutral molecule, in the gas", "Loss of L from Ti(NMe2)4L as a neutral molecule, in the gas", "Loss of NMe3 from Ti(NMe3)Z4 as a neutral molecule, in the gas"], "method": {"program": "The DFT code, in Gaussian basis sets, with all electrons and scalar relativity (X2C).", "structures": "Shapes, conformers and spins were searched with the learned potential OrbMol-v2. The lowest few of each spin were then relaxed in PBE0-D3(BJ), which also gave the harmonic vibrations. That used x2c-TZVPPall on C and H, and the energies' basis on other atoms.", "energies": "Single points on those structures, each with a search for lower electronic states, in x2c-TZVPPall (quadruple zeta from K on) with added diffuse functions, and with no counterpoise correction. Open shells are unrestricted, and so is a singlet where that lowers it. Each species has the spin that is lowest in ωB97M-V, which is the main method. ωB97M(2) is a double hybrid.", "thermal_terms": "An ideal gas at 1 bar, of rigid rotors with PBE0-D3(BJ)'s unscaled harmonic vibrations. The entropy of modes under about 100 cm⁻¹ is damped by Grimme's formula. Only one conformer counts, so entropies and free energies of floppy molecules are rough. All the methods share these terms, and the spin–orbit shift.", "charges_and_bond_orders": "Intrinsic charges and spin populations come from the DFT code's own form of intrinsic atomic orbitals, and bond orders are Wiberg–Mayer indices in similar orbitals.", "spin_orbit_coupling": "Only degenerate radicals' first-order lowering is counted, from their PBE0 orbitals, or for a free atom from the DFT code's built-in PBE atom."}, "check_against_measurements": "This reaction counts as unchecked, as the check had too few cases like it. On 25 measured binding enthalpies of neutral ligands (mostly CO on transition metals, and amines and ethers on group 13), ωB97M-V is off by a mean of 13 kJ/mol (12%), and misses the marks that were set beforehand.", "check_of_the_search": "Of 139 random reactions that were searched again, with 2.5 times the effort and other random starts, 0 of 263 species and 2 of 32 saddles came out over 4 kJ/mol lower. The largest fall in a barrier was 41 kJ/mol (13%). The reaction enthalpies moved by a mean of 0.1 kJ/mol (0.04%). That leaves out 1 whose repeat hadn't ended.", "products_less_reactants": {"enthalpy_at_298_K_kJ_per_mol": {"ωB97M-V": 18.3, "PBE0-D3(BJ)": 17.5, "r²SCAN-D4": 16.0, "ωB97M(2)": 16.5}, "agreement": "The 4 values agree on its sign. They span 2 kJ/mol, or 13% of ωB97M-V's.", "its_parts_kJ_per_mol": {"ωB97M-V electronic energy": 24.2, "spin–orbit shift": 0.0, "PBE0-D3(BJ) zero-point energy": -4.0, "heating to 298 K": -1.9}, "PBE0-D3(BJ)_entropy_at_298_K_J_per_mol_K": 149, "ωB97M-V_Gibbs_energy_at_1_bar_kJ_per_mol": {"298 K": -26, "500 K": -59, "700 K": -93}, "D3(BJ)_dispersion's_part_of_PBE0's_value_kJ_per_mol": 22.5}, "the_broken_bond_in_PBE0-D3(BJ)": {"ligand": "NMe3", "binds": "not bonded to the centre", "distances_Å": {"Ti–N": 4.472}, "bond_order": 0.0, "ligand's_intrinsic_charge_e": 0.0, "ligand's_Bader_charge_e": 0.0, "electronic_energy_to_part_the_unrelaxed_fragments_kJ_per_mol": 26, "their_relaxation_afterwards_kJ_per_mol": {"the rest": -2, "the ligand": 0}}, "ceilings_on_the_rate": {"method": "A rough ceiling, as no path was searched: the equilibrium constant, times the rate at which the two products would rejoin if every collision of hard spheres 5 Å across did so, and at most kT/h. A barrier to rejoining, a change of spin or the need to line up makes the real rate lower, perhaps by powers of ten. It's the forward rate alone, in the high-pressure limit, so a small molecule at a reactor's pressure can be far slower, and a surface far faster. The rates aren't checked against measurements, and an error of 10 kJ/mol changes one 8-fold at 300 °C. The methods share their entropies, whose error can be tenfold too, and isn't in the spread.", "200 °C": "In every method it's at the cap that kT/h sets, 10^13.0 per s, so the energies don't limit it.", "300 °C": "In every method it's at the cap that kT/h sets, 10^13.1 per s, so the energies don't limit it.", "400 °C": "In every method it's at the cap that kT/h sets, 10^13.1 per s, so the energies don't limit it."}, "species": [{"species": "Ti(NMe2)4(NMe3)", "name": "tetrakis(dimethylamido)(trimethylamine)titanium", "formula": "C11H33N5Ti", "spin": "singlet", "starts_relaxed": {"by the learned potential": 56, "by DFT, until clearly higher": 4}, "in_PBE0-D3(BJ)": {"bonds_to_the_centre": [{"ligand": "NMe2", "count": 1, "distances_Å": {"Ti–N": 1.89}, "bond_order": 0.98, "relaxed_force_constant_N_per_m": 304, "ligand's_intrinsic_charge_e": -0.31}, {"ligand": "NMe2", "count": 1, "distances_Å": {"Ti–N": 1.9}, "bond_order": 0.97, "relaxed_force_constant_N_per_m": 308, "ligand's_intrinsic_charge_e": -0.32}, {"ligand": "NMe2", "count": 2, "distances_Å": {"Ti–N": 1.914}, "bond_order": 0.93, "relaxed_force_constant_N_per_m": 287, "ligand's_intrinsic_charge_e": -0.35}, {"ligand": "NMe3", "count": 1, "binds": "not bonded to the centre", "distances_Å": {"Ti–N": 4.472}, "bond_order": 0.0, "ligand's_intrinsic_charge_e": 0.0}], "angles_degrees": {"N–Ti–N": [106, 107, 108, 110, 112, 114]}, "centre's_charge_e": {"intrinsic": 1.32, "Bader": 2.12}, "dipole_moment_D": 0.37, "highest_filled_level_eV": -5.74, "orbital_gap_eV": 5.32, "zero_point_energy_kJ_per_mol": 1175.4, "entropy_at_298_K_J_per_mol_K": 746, "strongest_harmonic_infrared_bands_[cm⁻¹,km/mol]": [[991, 560], [1291, 212], [2962, 492], [2966, 492], [2995, 282]], "atoms_Å": "Ti 0.000 0.000 0.000; C 1.271 0.494 2.476; N 0.638 -0.541 1.695; C 0.562 -1.801 2.379; H 0.716 0.701 3.403; H 2.295 0.214 2.761; H 1.342 1.435 1.919; H 1.560 -2.172 2.654; H 0.082 -2.548 1.747; H -0.018 -1.721 3.311; C 0.020 -2.539 -1.388; N -0.812 -1.523 -0.796; C -2.213 -1.824 -0.913; H -0.204 -2.677 -2.456; H 1.077 -2.275 -1.300; H -0.122 -3.514 -0.899; H -2.814 -1.031 -0.469; H -2.467 -2.768 -0.410; H -2.517 -1.931 -1.966; C -1.810 2.226 -0.804; N -1.403 1.285 0.206; C -2.280 1.306 1.349; H -1.133 2.200 -1.661; H -1.817 3.258 -0.422; H -2.824 2.012 -1.173; H -1.936 0.605 2.112; H -2.332 2.305 1.807; H -3.309 1.029 1.075; C 1.164 0.730 -2.547; N 1.422 0.575 -1.139; C 2.809 0.765 -0.813; H 0.122 0.498 -2.783; H 1.364 1.756 -2.891; H 1.792 0.058 -3.150; H 2.975 0.666 0.260; H 3.447 0.028 -1.324; H 3.163 1.761 -1.114; C 2.583 4.879 1.903; N 1.671 3.940 1.299; C 0.361 4.017 1.898; C 1.595 4.121 -0.131; H 2.657 4.689 2.975; H 3.578 4.766 1.467; H 2.267 5.929 1.764; H -0.286 3.257 1.457; H 0.430 3.826 2.971; H -0.111 5.005 1.756; H 1.163 5.099 -0.411; H 0.981 3.332 -0.569; H 2.593 4.057 -0.567"}}, {"species": "Ti(NMe2)4", "name": "tetrakis(dimethylamido)titanium (TDMAT)", "formula": "C8H24N4Ti", "spin": "singlet", "starts_relaxed": {"by the learned potential": 32, "by DFT, until clearly higher": 1}, "in_PBE0-D3(BJ)": {"bonds_to_the_centre": [{"ligand": "NMe2", "count": 4, "distances_Å": {"Ti–N": 1.903}, "bond_order": 0.95, "relaxed_force_constant_N_per_m": 297, "ligand's_intrinsic_charge_e": -0.33}], "angles_degrees": {"N–Ti–N": [109, 110]}, "centre's_charge_e": {"intrinsic": 1.33, "Bader": 2.12}, "dipole_moment_D": 0.01, "highest_filled_level_eV": -5.78, "orbital_gap_eV": 5.34, "zero_point_energy_kJ_per_mol": 855.4, "entropy_at_298_K_J_per_mol_K": 607, "strongest_harmonic_infrared_bands_[cm⁻¹,km/mol]": [[601, 274], [993, 619], [1292, 217], [2964, 1028], [2997, 401]], "atoms_Å": "Ti 0.000 0.000 0.000; C -1.361 -0.550 -2.479; N -1.520 -0.034 -1.143; C -2.874 0.354 -0.856; H -2.006 -1.423 -2.659; H -1.615 0.203 -3.240; H -0.328 -0.861 -2.655; H -3.223 1.143 -1.538; H -2.958 0.728 0.165; H -3.569 -0.493 -0.962; C 0.162 -2.879 -0.083; N 0.926 -1.658 -0.118; C 2.335 -1.890 -0.283; H 0.453 -3.517 0.764; H -0.906 -2.666 0.014; H 0.300 -3.472 -0.999; H 2.879 -0.946 -0.318; H 2.549 -2.435 -1.215; H 2.746 -2.490 0.542; C 1.137 2.187 -1.745; N 1.159 1.412 -0.535; C 2.191 1.835 0.377; H 0.338 1.847 -2.404; H 2.087 2.108 -2.294; H 0.972 3.255 -1.540; H 2.161 1.245 1.298; H 3.194 1.717 -0.060; H 2.080 2.893 0.657; C -0.596 -0.659 2.886; N -0.565 0.277 1.796; C -0.994 1.596 2.184; H -0.255 -1.642 2.559; H 0.053 -0.338 3.715; H -1.610 -0.770 3.296; H -0.932 2.290 1.341; H -2.036 1.597 2.539; H -0.374 2.004 2.996"}}, {"species": "NMe3", "name": "trimethylamine", "formula": "C3H9N", "smiles": "CN(C)C", "spin": "singlet"}], "notes_on_the_results": {"remarks": ["In the lowest form found, NMe3 is only loosely held, over 1.3 times the sum of the covalent radii from the centre."]}, "run_times": ["search over shapes, conformers and spins, with the learned potential OrbMol-v2, 3 runs (13 to 50 atoms): 18 to 1,169 s each on 4 vCPUs (AMD EPYC).", "PBE0-D3(BJ) relaxations and vibrations, in the DFT code (50 atoms): 1,145 s on 32 vCPUs (Intel Xeon).", "single points in four functionals, with PBE0's charges and bond orders, in the DFT code (50 atoms): 251 s on 32 vCPUs (AMD EPYC).", "PBE0-D3(BJ) relaxations and vibrations, in the DFT code (37 atoms): 271 s on 16 vCPUs (AMD EPYC).", "single points in four functionals, with PBE0's charges and bond orders, in the DFT code (37 atoms): 185 s on 16 vCPUs (AMD EPYC).", "PBE0-D3(BJ) relaxations and vibrations, in the DFT code (13 atoms): 19 s on 4 vCPUs (AMD EPYC).", "single points in four functionals, with PBE0's charges and bond orders, in the DFT code (13 atoms): 40 s on 4 vCPUs (AMD EPYC).", "PBE0-D3(BJ) single points of the two unrelaxed fragments, in the DFT code (37 atoms): 33 s on 16 vCPUs (AMD EPYC)."]}